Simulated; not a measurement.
{"formula": "LaPuN3", "space_group": "P-1", "property": "effective masses", "method": {"name": "r²SCAN without spin–orbit coupling or phonons, as the bare bands' conductivity masses, averaged over each edge's carriers at 300 K", "program": "The DFT code and BoltzTraP2 26.3.1", "known_error": "We have no test on magnets or on f bands, whose masses depend strongly on the functional."}, "notes": ["A carrier's mass is the harmonic mean over directions.", "The distance to the next band is the least at one k-point, among the states within 0.1 eV of the edge.", "A density-of-states mass is that of one band with both spins which would hold as many carriers.", "The moments are held in their order, which a real crystal may have lost at 300 K. Another order, even of nearly the same energy, can halve or double a heavy mass.", "In reality an actinide's 5f bands are much changed by spin–orbit coupling and by correlation, which are left out, so the figures for any edge that is made of them are only a rough guide.", "Coordinates of k are in the reciprocal axes of the conventional cell.", "The remaining notes are on the crystal's structure and ground state.", "A partly filled 5f shell has several states in r²SCAN, and a calculation can end in one that is up to 0.1 eV per atom above the lowest, with another gap and another ranking of the magnetic orders. An order of the 5f electrons can distort a crystal far more here than it really does: in our tests it strained a cubic one by 3.5%.", "r²SCAN puts the filled 5f levels of plutonium too high and the empty ones too low, so the real gap may be much wider than r²SCAN's.", "r²SCAN can choose the wrong magnetic order, or give one to a crystal that really has none."], "caution": "Some of these results are doubtful; see the notes after them.", "structure": {"cell": {"a": 5.764, "b": 5.943, "c": 6.025, "alpha": 60.92, "beta": 61.43, "gamma": 61.23}, "sites": [["La", "2i", 0.2386, 0.2349, 0.2733], ["Pu", "1a", 0, 0, 0], ["Pu", "1h", 0.5, 0.5, 0.5], ["N", "2i", 0.205, 0.3438, 0.6746], ["N", "2i", 0.2146, 0.8171, 0.679], ["N", "2i", 0.3152, 0.7944, 0.1286]], "relaxed_in": "r²SCAN", "starting_structure": "a calculated one from the Alexandria database"}, "values": {"electron_mass_mₑ": 1.6, "electron_masses_by_direction_mₑ": {"at 13° from [011]": 1.1, "at 17° from [11−1]": 1.4, "at 15° from [1−11]": 3.2}, "electron_density_of_states_mass_mₑ": 1.0, "effective_density_of_conduction_states_at_300_K_per_cm3": 2.5e+19, "conduction_bottom_at": "Γ", "distance_to_the_next_conduction_band_of_its_spin_eV": 0.38, "distance_to_the_conduction_bottom_of_the_other_spin_eV": 0.72, "hole_mass_mₑ": 2.9, "hole_masses_by_direction_mₑ": {"at 5° from c": 2.0, "at 15° from [11−1]": 3.2, "at 13° from [1−10]": 4.1}, "hole_density_of_states_mass_mₑ": 2.4, "effective_density_of_valence_states_at_300_K_per_cm3": 9.1e+19, "valence_top_at": "zone-boundary point k = (0.5, 0.5, 0.5)", "distance_to_the_next_valence_band_of_its_spin_eV": 0.21, "distance_to_the_valence_top_of_the_other_spin_eV": 0.36}, "ground_state": {"method": "r²SCAN", "program": "dft", "energy_above_hull_meV_per_atom": 16, "magnetic_order": "ferromagnetic"}, "notes_on_the_results": {"notes": ["HSE06 puts the valence top near k = (0.2, 0.25, −0.3), so the holes' masses may differ from these.", "The gap of these bands, 0.36 eV, is well under HSE06's, 1.55, so their edges may be other states than the real ones, or have other shapes.", "The remaining notes are on the crystal's structure and ground state.", "The crystal's relaxation began in space group C2/m with 10 atoms in the primitive cell, and didn't keep that symmetry.", "Another structure of this formula, one built by analogy with a form of YReN₃, in space group P2_1/c, lies 8 meV per atom below the crystal.", "The ground state's moments on plutonium are the spins alone, without the orbital moments that spin–orbit coupling brings. The real moments on plutonium, and their order, may be quite different, or they may vanish.", "The gap depends on the magnetic order: on the k-points of the final runs in r²SCAN, an order with opposed spins at +3.6 meV per Pu has a gap about 0.4 eV wider than the given order's."]}, "run_times": {"this_property": ["r²SCAN single point with band energies, 5 runs (10 atoms, 294 k-points, spin-polarised): from 70 s (bands at 320 k-points) to 1.9 min (bands at 262 k-points) on 16 vCPUs (Intel Xeon), summing to 7.7 min.", "BoltzTraP2, band interpolation and Boltzmann transport (10 atoms, 5 bands, 691 irreducible k-points): 11 s on 4 vCPUs (AMD EPYC).", "Together these used 2.1 vCPU-hours."]}}